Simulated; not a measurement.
{"formula": "Bi2Te3", "space_group": "R-3m", "property": "the electronic and static permittivities, Born charges and optical vibrations at Γ", "method": {"name": "the dielectric response, starting from the crystal as relaxed in PBE0", "program": "our DFT code", "as_run": ["Our DFT code calculated the response to a field and the vibrations at Γ by perturbation theory in PBE0, for the relaxed crystal. The force constants come from a coarser k-mesh than usual, and are corrected by the change that r²SCAN shows between the two."], "in_general": "Perturbation theory gives the electronic permittivity and, except in most magnets, the Born charges. Where it can't take the ground state's functional, another stands in. Harmonic vibrations give the ions' part. Against measurements, r²SCAN's electronic permittivity was typically 5% off (HSE06's 2%), at worst 31% high or 66% low, and the top frequency 3%. Across 120 crystals, r²SCAN's static permittivity was typically 4% off below 20, and 21% above. Our DFT code gives the electrons' response and force constants. A repeat uses VASP. Our own scripts take slopes where runs give only forces or Berry phases, impose symmetry and sum rules, find the modes, and apply Gonze and Lee's formulas."}, "notes": ["Our DFT code calculated the response to a field and the vibrations at Γ by perturbation theory in PBE0, for the relaxed crystal. The force constants come from a coarser k-mesh than usual, and are corrected by the change that r²SCAN shows between the two."], "caution": "Some of these results are doubtful; see the notes after them.", "values": {"electronic_permittivity": null, "static_permittivity": null, "refractive_index": null, "birefringence": null, "lowest_optical_vibration_at_Γ_in_cm⁻¹": null, "highest_vibration_at_Γ_without_the_longitudinal_shift_in_cm⁻¹": null, "highest_vibration_at_Γ_with_the_longitudinal_shift_in_cm⁻¹": null}, "structure": {"cell": {"a": 4.385, "c": 32.779}, "sites": [["Bi", "6c", 0, 0, 0.3957], ["Te", "3a", 0, 0, 0], ["Te", "6c", 0, 0, 0.2192]], "relaxed_in": "PBE0", "starting_structure": "a measured one from the Crystallography Open Database"}, "notes_on_the_results": {"notes": ["This tool's values are printed only as calculated, and are too unsure to count as results. The response to a field didn't converge with the k-points of our usual mesh, and a run on a finer one gave no result.", "Electronic permittivity ε∞, with the ions held: 20.05 in the plane of a and b and 9.94 along c, with a mean of 16.68. Well below the gap and above the vibrations, the mean gives a refractive index of 4.085, and the birefringence is 1.325, with the lower index for a field along c.", "Born charges in e, as means over directions: Bi +5.68 (principal values +2.10, +7.47 and +7.47), Te1 −4.91 (principal values −5.95, −5.95 and −2.83), Te2 −3.23 (principal values −4.49, −4.49 and −0.69).", "Static permittivity, with the ions free and the cell held: 109 in the plane of a and b and 11.8 along c, with a mean of 76.6. Of the 59.9 that the ions add to the mean, 58.5 comes from the vibration at 58 cm⁻¹ (kinetic energy 57% Te and 43% Bi). The polar vibrations' mean frequency, weighted by what each adds and taken over inverse squares, is 58 cm⁻¹.", "Optical vibrations at Γ, without the longitudinal shift, in cm⁻¹: 37 (×2), 58, 58* (×2), 105* (×2), 109 (×2), 114*, 142*, 150. Those marked * are infrared-active. The lowest one's kinetic energy is 71% Bi and 29% Te, and the highest one's 52% Te and 48% Bi. With the field that a long polar wave brings, the polar vibrations reach 149 cm⁻¹ at most, so the highest frequency is still the 150 of one that isn't polar."], "on_the_method": {"caveats": ["This tool's values are printed only as calculated, and are too unsure to count as results."]}}, "run_times": {"this_calculation": ["Our DFT code, PBE0 DFPT Γ-point phonons with their ground state (5 atoms, 100 k-points): 10 min on 32 vCPUs (AMD EPYC).", "Our DFT code, r²SCAN DFPT Γ-point phonons with their ground state, 2 runs (5 atoms): 2.5 min (144 k-points) and 3.7 min (100 k-points) on 16 vCPUs (Intel Xeon).", "Our DFT code, PBE0 single point (5 atoms, 50 k-points): 18 s on 16 vCPUs (Intel Xeon).", "Our DFT code, PBE0 DFPT permittivity and Born charges with their ground state (5 atoms, 50 k-points): 3.4 min on 16 vCPUs (Intel Xeon).", "Our DFT code, r²SCAN DFPT permittivity and Born charges with their ground state (5 atoms, 50 k-points): 91 s on 4 vCPUs (Intel Xeon).", "Our DFT code, r²SCAN DFPT permittivity and Born charges with their ground state (5 atoms, 144 k-points, 2,304-point k-mesh for the field's response in a reduced basis): 8.0 min on 16 vCPUs (Intel Xeon).", "Our DFT code, PBE0 DFPT permittivity and Born charges with their ground state, unfinished (5 atoms, 256 k-points): 10 h on 32 vCPUs (AMD EPYC).", "Together these used 331 vCPU-hours."]}}